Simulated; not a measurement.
{"formula": "MgZn2WN4", "space_group": "I-42m", "property": "dielectric response", "method": {"name": "r²SCAN perturbation theory, at 0 K", "program": "dft", "known_error": "In our tests against measurements, in r²SCAN, electronic permittivities over 5, in transition metals' compounds, were typically 16% too high (12 crystals), and static ones under 20 in those compounds were 13% off (10, mostly measured at room temperature)."}, "notes": ["The indices and the reflectance, at normal incidence, hold well below the gap and above the vibrations, and the polarisability is by Clausius and Mossotti's relation. A single permittivity is a mean over directions, and the single index and the reflectance follow from the mean electronic permittivity. The principal indices are listed lowest first, and the birefringence is their spread.", "Tensors have x along a and y in the plane of a and b, and a Born tensor is that of the atom at its site's listed position, with a row for each direction of the field.", "The listed frequencies are harmonic, at Γ and transverse, with each degenerate set given once. Stability away from Γ wasn't calculated.", "The static permittivity is for a cell that keeps its shape, so it leaves out any part from a piezoelectric strain.", "The values leave out spin–orbit coupling.", "The remaining notes are on the crystal's structure and ground state.", "The gap in r²SCAN is typically 20 to 30% too narrow, by our tests."], "caution": "Some of these results are doubtful; see the notes after them.", "structure": {"cell": {"a": 4.699, "c": 8.965}, "sites": [["Mg", "2a", 0, 0, 0], ["Zn", "4d", 0, 0.5, 0.25], ["W", "2b", 0, 0, 0.5], ["N", "8i", 0.2305, 0.2305, 0.3804]], "relaxed_in": "r²SCAN", "starting_structure": "a calculated one from the Alexandria database"}, "values": {"static_permittivity": 11.4, "electronic_permittivity": 5.86, "ionic_permittivity": 5.5, "refractive_index": 2.42, "principal_refractive_indices": [2.367, 2.367, 2.527], "birefringence": 0.16, "reflectance_below_the_gap": 0.173, "electronic_polarisability_Å3_per_formula_unit": 14.6, "static_permittivity_tensor": [[10.6, 0, 0], [0, 10.6, 0], [0, 0, 12.9]], "electronic_permittivity_tensor": [[5.6, 0, 0], [0, 5.6, 0], [0, 0, 6.39]], "born_charges_e": [{"site": "Mg", "mean": 2.17, "tensor": [[2.56, 0, 0], [0, 2.56, 0], [0, 0, 1.37]]}, {"site": "Zn", "mean": 2.16, "tensor": [[1.95, 0.47, 0], [-0.47, 1.95, 0], [0, 0, 2.56]]}, {"site": "W", "mean": 3.68, "tensor": [[3.43, 0, 0], [0, 3.43, 0], [0, 0, 4.2]]}, {"site": "N", "mean": -2.54, "tensor": [[-2.47, -0.65, 0.99], [-0.65, -2.47, 0.99], [1.05, 1.05, -2.67]]}], "infrared_active_frequencies_cm-1": [162, 186, 201, 269, 303, 448, 466, 472, 719, 720], "permittivity_that_each_adds": [0.48, 0.05, 0.75, 0.19, 0.62, 0.76, 0.57, 0.35, 0.65, 1.08], "other_optical_frequencies_cm-1": [157, 496, 537, 550, 899], "highest_polar_longitudinal_frequency_cm-1": 839}, "ground_state": {"method": "r²SCAN", "program": "dft", "energy_above_hull_meV_per_atom": 10, "magnetic_order": "none"}, "notes_on_the_results": {"notes": ["The k-mesh may be coarse for the vibrations. It wasn't refined further, since a small error in their forces would change the static permittivity by under 4%.", "Of the 5.50 that the ions add to the mean permittivity, 1.08 comes from the vibration at 720 cm⁻¹ (kinetic energy 91% N), 0.76 from that at 448 cm⁻¹ (91% N) and 0.75 from that at 201 cm⁻¹ (41% W, 40% Zn and 13% Mg). The lowest vibration that adds 0.1 or more is at 162 cm⁻¹ (61% Zn and 30% W), and adds 0.48. The polar vibrations' mean frequency, weighted by what each adds and taken over inverse squares, is 305 cm⁻¹.", "The lowest optical vibration's kinetic energy is 97% Zn, and the highest one's 100% N."]}, "run_times": {"this_property": ["r²SCAN DFPT Γ-point phonons, permittivity and Born charges with their ground state (8 atoms, 147 k-points, further k-points of its own for the field's response): 15 s on 16 vCPUs (Intel Xeon)."]}}